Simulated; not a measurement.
{"material": "amorphous SiO₂/largely crystalline HfO₂ with an oxide layer of 50% Al and 50% In", "family": "dipole layers between amorphous silica and largely crystalline hafnia", "design": {"dopant": "Al", "codopant": "In", "share": 50}, "added_cations_1e14_per_cm2": {"Al": 3.63, "In": 3.63}, "method": "Learned potentials made this structure. NEP89 quenched the two films, and PET-MAD relaxed them, and then, with every mass set to 25 u, melted the middle of the stack at 5000 K, held it at 3200 K for 4.5 ps, cooled it to 1400 K in 9 ps and then to 100 K, and relaxed it. r²SCAN at 500 eV (PAW, Γ point, dipole correction) then relaxed it for up to 12 steps, towards 0.12 eV/Å. Atoms tagged 0 stayed where the potentials put them, and those tagged 2 moved as one body. The undoped stacks' and crystalline oxides' values were calculated beforehand in the DFT code, with the same PAW files. A threshold shift is the vacuum step of a blank, which is the same stack with a layer of HfO₂, less this stack's.", "check_against_measurements": "This method missed its check: for six elements, differences between mean shifts were 0.32 V off, where 0.25 was allowed and predicting no change gives 0.44. That supports a large change's direction, and not its size. The other quantities are unchecked. Measured with Al alone, in other stacks: +40 mV for each 10¹⁴/cm² (Suarez-Segovia et al., IEEE Electron Device Letters), and +0.12 V for 0.56 nm of its oxide (Zheng et al., IEEE Transactions on Electron Devices, 2022). No measured shift was compared for In.", "limits": "There is no silicon channel, gate metal or fixed charge, and the layer was put at the interface by hand. The potentials have no explicit long-range electrostatics. PET-MAD's energies favour large dipoles more than r²SCAN's do, so it probably exaggerates differences between layers. The slab's free faces can set its gap. The melt's height is fixed by an assumed volume for each oxide, which the added thickness mostly repeats.", "note": "This is one small glass. Its step scatters from glass to glass by 0.6 to 1.2 V, depending on the layer, so only the mean of many is a prediction. A state's shares are as the DFT code divides it among the atoms, and another division would give other shares.", "zero_of_the_shifts": "The blank only adds HfO₂ to HfO₂, which should shift nothing, yet its vacuum step lies 0.26 ± 0.05 V from that of the stack with no layer, for an unknown cause. So the zero of these shifts is unsure by about that much, and those from the blank were mostly more negative than the measured ones.", "threshold_shift_of_all_cells_V": {"mean": 0.037, "standard_error": 0.075, "cells": 128, "mean_from_the_stack_with_no_layer": 0.302}, "r2SCAN": {"vacuum_step_hafnia_less_silica_eV": 0.526, "slab_gap_eV": 2.607, "highest_filled_state_shares": {"O": 0.95, "Si": 0.0, "Hf": 0.04, "In": 0.01, "Al": 0.0}, "lowest_empty_state_shares": {"O": 0.56, "Si": 0.04, "Hf": 0.03, "In": 0.35, "Al": 0.02}, "threshold_shift_V": -1.921, "largest_force_left_eV_per_angstrom": 0.092, "dopants": {"Al": {"effective_coordination_number": 3.93, "oxygen_bond_angstrom": 1.755, "share_of_its_oxygens_on_Si": 0.5, "share_of_its_oxygens_on_Hf": 0.5}, "In": {"effective_coordination_number": 4.88, "oxygen_bond_angstrom": 2.121, "share_of_its_oxygens_on_Si": 0.2, "share_of_its_oxygens_on_Hf": 0.8}}, "Si_O_Si_bridges": 43, "oxygens_on_one_Si": 10, "O_O_bonds": 0}, "structure_from_the_learned_potentials": {"cell_angstrom": [10.5, 10.5, 29.0], "elements": "O O Si O Si O O O O O Si Si O O O O O O O Si O O Si O O O O O Si O O O O Si O Si O Si O O Si O O O Si O O O Si O Si Si Si Si Si O O O O O O O O O Si Si Si Si O Si O Si O O O Hf O O O O O O O Hf Hf O O O O O Hf Hf O O O O O O Hf Hf O O Hf O Hf O O Hf Hf O Hf Hf O O Hf O Hf O O Hf O O O O O O Hf O Hf O O Hf O O O Hf O Hf Hf O O Hf Hf O O O O In Al O O O In O In O Al Al Al O O O In O", "tags": "11101100100001111100010011001010101110101001101101000000001100000111111121221212111222211121221111211111122112211222122221212222112211121122211211111111111111111111", "positions_angstrom": [[2.202, 3.16, 11.971], [10.244, 4.695, 9.674], [2.104, 0.593, 9.614], [2.556, 7.418, 8.828], [1.187, 1.838, 12.003], [8.376, 1.154, 13.427], [2.048, 0.667, 8.001], [3.734, 3.728, 6.067], [1.701, 9.543, 9.953], [0.396, 8.59, 7.783], [4.088, 7.032, 8.478], [5.14, 9.681, 6.949], [4.251, 5.845, 7.39], [4.656, 2.17, 12.561], [4.788, 10.265, 11.836], [10.426, 2.55, 12.725], [0.196, 7.33, 10.083], [0.84, 5.536, 11.911], [7.866, 5.01, 7.678], [4.957, 4.532, 6.752], [5.914, 10.472, 8.15], [8.18, 0.022, 9.441], [1.022, 4.642, 8.641], [4.654, 8.32, 7.688], [6.19, 1.54, 10.444], [6.433, 8.844, 10.343], [7.579, 8.41, 7.979], [7.849, 2.363, 8.418], [8.852, 2.333, 12.484], [9.134, 9.117, 5.907], [1.576, 0.48, 12.783], [1.551, 3.405, 7.729], [7.168, 4.248, 10.08], [1.189, 8.236, 9.132], [7.081, 9.446, 12.893], [10.194, 5.943, 10.747], [4.989, 7.863, 12.39], [7.139, 3.821, 8.498], [3.505, 5.419, 11.959], [9.204, 5.132, 5.535], [2.167, 4.659, 11.387], [6.347, 9.361, 5.873], [3.873, 10.435, 6.276], [2.227, 4.809, 9.765], [5.932, 9.162, 11.84], [7.524, 7.031, 5.792], [6.176, 5.44, 12.181], [1.01, 1.499, 10.41], [2.306, 0.413, 6.417], [3.544, 1.173, 10.151], [7.704, 5.474, 6.13], [7.001, 9.549, 8.973], [0.225, 5.644, 5.923], [2.143, 3.384, 6.187], [7.676, 8.526, 6.354], [5.615, 3.677, 7.969], [6.231, 4.824, 5.723], [2.024, 1.841, 5.684], [4.917, 6.637, 9.763], [8.744, 1.992, 10.918], [0.423, 7.21, 5.467], [0.58, 5.734, 7.517], [1.295, 9.807, 5.752], [1.266, 4.502, 5.358], [0.193, 8.676, 6.192], [4.052, 7.975, 13.866], [7.533, 4.819, 11.553], [7.708, 1.518, 9.814], [8.718, 5.958, 11.392], [7.451, 0.004, 14.122], [8.035, 3.728, 12.643], [4.774, 1.268, 11.225], [9.196, 6.903, 21.807], [2.868, 3.246, 17.614], [7.447, 9.655, 23.58], [5.699, 8.366, 23.201], [3.941, 8.229, 19.812], [2.201, 4.383, 21.617], [7.451, 5.49, 19.996], [3.95, 1.973, 23.639], [2.204, 0.459, 17.971], [5.685, 7.968, 17.906], [7.476, 3.061, 20.088], [9.203, 3.124, 23.205], [0.448, 0.539, 22.106], [5.704, 4.374, 21.62], [0.452, 1.973, 23.634], [8.319, 9.668, 15.172], [0.407, 0.247, 19.927], [7.414, 0.296, 19.642], [9.197, 8.367, 23.199], [9.237, 9.35, 19.377], [3.944, 9.657, 23.575], [7.448, 7.215, 23.627], [4.86, 10.375, 17.639], [9.087, 7.945, 17.676], [3.96, 5.594, 19.979], [0.525, 8.212, 19.391], [7.448, 5.784, 22.101], [5.661, 9.373, 19.397], [7.494, 8.353, 19.718], [0.378, 7.01, 16.128], [4.033, 6.824, 18.342], [0.634, 3.034, 19.342], [0.286, 6.586, 18.153], [3.946, 7.217, 23.627], [3.948, 4.412, 23.572], [2.289, 4.25, 19.474], [9.956, 8.918, 15.977], [0.444, 9.658, 23.571], [3.947, 5.786, 22.101], [9.228, 4.042, 19.545], [8.966, 2.348, 18.206], [7.452, 1.971, 23.642], [3.949, 0.539, 22.113], [0.45, 4.414, 23.568], [2.394, 3.032, 15.752], [5.702, 9.625, 21.622], [2.199, 6.905, 21.803], [5.703, 3.121, 23.207], [2.201, 1.653, 21.818], [9.819, 10.285, 17.572], [5.698, 6.899, 21.81], [4.572, 3.292, 15.056], [2.196, 9.629, 21.617], [9.201, 4.378, 21.617], [2.201, 3.125, 23.203], [5.702, 1.65, 21.825], [3.288, 9.918, 16.392], [5.6, 5.434, 17.982], [9.199, 1.653, 21.821], [7.45, 0.536, 22.114], [0.427, 5.473, 19.965], [9.18, 5.342, 18.009], [2.729, 8.385, 17.607], [2.197, 8.369, 23.196], [4.386, 6.629, 14.628], [5.738, 4.142, 19.545], [0.448, 5.788, 22.095], [7.453, 4.411, 23.575], [9.192, 9.628, 21.62], [2.24, 9.477, 19.479], [0.326, 1.504, 17.999], [0.449, 7.218, 23.623], [3.31, 1.228, 15.275], [2.187, 5.765, 18.041], [6.165, 0.763, 14.668], [4.27, 4.791, 13.861], [4.921, 6.329, 11.399], [4.316, 9.225, 14.786], [2.496, 8.076, 13.35], [2.136, 4.745, 14.579], [7.377, 6.721, 18.296], [3.944, 3.118, 19.926], [1.114, 6.543, 14.252], [1.335, 9.753, 15.463], [1.331, 9.485, 13.693], [4.778, 1.7, 14.306], [7.416, 1.847, 18.832], [5.951, 2.524, 18.176], [0.681, 2.269, 16.205], [3.95, 0.231, 20.035], [4.075, 1.658, 18.456], [10.477, 8.318, 13.844]]}, "structure_after_r2SCAN": {"cell_angstrom": [10.5, 10.5, 29.0], "elements": "O O Si O Si O O O O O Si Si O O O O O O O Si O O Si O O O O O Si O O O O Si O Si O Si O O Si O O O Si O O O Si O Si Si Si Si Si O O O O O O O O O Si Si Si Si O Si O Si O O O Hf O O O O O O O Hf Hf O O O O O Hf Hf O O O O O O Hf Hf O O Hf O Hf O O Hf Hf O Hf Hf O O Hf O Hf O O Hf O O O O O O Hf O Hf O O Hf O O O Hf O Hf Hf O O Hf Hf O O O O In Al O O O In O In O Al Al Al O O O In O", "tags": "11101100100001111100010011001010101110101001101101000000001100000111111121221212111222211121221111211111122112211222122221212222112211121122211211111111111111111111", "positions_angstrom": [[2.318, 3.25, 11.885], [10.257, 4.68, 9.679], [2.117, 0.603, 9.605], [2.556, 7.418, 8.828], [1.275, 1.968, 11.907], [8.661, 1.169, 13.413], [2.048, 0.667, 8.001], [3.734, 3.728, 6.067], [1.681, 9.559, 9.948], [0.396, 8.59, 7.783], [4.088, 7.032, 8.478], [5.14, 9.681, 6.949], [4.251, 5.845, 7.39], [4.732, 2.251, 12.426], [4.827, 10.286, 11.78], [10.515, 2.722, 12.582], [0.184, 7.333, 10.056], [0.9, 5.6, 11.874], [7.866, 5.01, 7.678], [4.957, 4.532, 6.752], [5.914, 10.472, 8.15], [8.206, 0.009, 9.406], [1.022, 4.642, 8.641], [4.654, 8.32, 7.688], [6.226, 1.514, 10.377], [6.465, 8.832, 10.327], [7.579, 8.41, 7.979], [7.849, 2.363, 8.418], [8.956, 2.376, 12.439], [9.134, 9.117, 5.907], [1.692, 0.614, 12.654], [1.551, 3.405, 7.729], [7.165, 4.267, 10.074], [1.189, 8.236, 9.132], [7.21, 9.588, 12.782], [10.218, 5.944, 10.738], [5.134, 7.913, 12.385], [7.139, 3.821, 8.498], [3.568, 5.555, 11.91], [9.204, 5.132, 5.535], [2.254, 4.761, 11.356], [6.347, 9.361, 5.873], [3.873, 10.435, 6.276], [2.248, 4.87, 9.724], [6.013, 9.232, 11.82], [7.524, 7.031, 5.792], [6.216, 5.48, 12.181], [1.057, 1.598, 10.324], [2.306, 0.413, 6.417], [3.577, 1.154, 10.092], [7.704, 5.474, 6.13], [7.001, 9.549, 8.973], [0.225, 5.644, 5.923], [2.143, 3.384, 6.187], [7.676, 8.526, 6.354], [5.615, 3.677, 7.969], [6.231, 4.824, 5.723], [2.024, 1.841, 5.684], [4.971, 6.651, 9.724], [8.783, 1.991, 10.888], [0.423, 7.21, 5.467], [0.58, 5.734, 7.517], [1.295, 9.807, 5.752], [1.266, 4.502, 5.358], [0.193, 8.676, 6.192], [4.178, 8.134, 13.828], [7.557, 4.82, 11.548], [7.748, 1.502, 9.796], [8.748, 5.946, 11.388], [7.595, 0.105, 14.043], [8.044, 3.71, 12.617], [4.809, 1.283, 11.159], [9.448, 7.168, 21.588], [3.012, 3.414, 17.417], [7.698, 9.921, 23.362], [5.951, 8.632, 22.982], [4.179, 8.482, 19.582], [2.452, 4.648, 21.399], [7.702, 5.74, 19.764], [4.202, 2.238, 23.421], [2.417, 0.675, 17.77], [5.93, 8.21, 17.698], [7.716, 3.305, 19.88], [9.454, 3.39, 22.986], [0.7, 0.804, 21.888], [5.956, 4.64, 21.402], [0.704, 2.238, 23.415], [8.367, 9.718, 15.118], [0.641, 0.509, 19.71], [7.661, 0.547, 19.408], [9.449, 8.633, 22.981], [9.458, 9.6, 19.203], [4.195, 9.922, 23.356], [7.699, 7.481, 23.409], [5.06, 10.603, 17.402], [9.339, 8.172, 17.535], [4.208, 5.844, 19.752], [0.773, 8.47, 19.202], [7.7, 6.049, 21.882], [5.899, 9.62, 19.19], [7.722, 8.597, 19.52], [0.564, 7.231, 15.957], [4.271, 7.059, 18.122], [0.862, 3.282, 19.164], [0.559, 6.828, 17.991], [4.197, 7.483, 23.408], [4.2, 4.678, 23.354], [2.532, 4.482, 19.277], [10.115, 9.128, 15.84], [0.696, 9.924, 23.353], [4.198, 6.052, 21.882], [9.466, 4.294, 19.338], [9.206, 2.608, 17.998], [7.704, 2.236, 23.423], [4.2, 0.804, 21.894], [0.702, 4.679, 23.35], [2.54, 3.206, 15.563], [5.954, 9.891, 21.404], [2.451, 7.171, 21.584], [5.954, 3.387, 22.989], [2.453, 1.919, 21.6], [10.022, 10.53, 17.377], [5.95, 7.165, 21.592], [4.784, 3.461, 14.922], [2.447, 9.894, 21.398], [9.452, 4.644, 21.399], [2.453, 3.39, 22.984], [5.953, 1.915, 21.607], [3.46, 10.14, 16.226], [5.836, 5.669, 17.757], [9.451, 1.919, 21.602], [7.702, 0.802, 21.895], [0.683, 5.726, 19.753], [9.456, 5.578, 17.794], [2.932, 8.593, 17.402], [2.449, 8.635, 22.978], [4.501, 6.842, 14.691], [5.984, 4.387, 19.334], [0.699, 6.054, 21.877], [7.704, 4.677, 23.357], [9.444, 9.894, 21.402], [2.475, 9.717, 19.294], [0.548, 1.744, 17.837], [0.7, 7.483, 23.404], [3.448, 1.422, 15.071], [2.439, 5.977, 17.82], [6.339, 0.966, 14.48], [4.462, 5.037, 13.854], [5.004, 6.416, 11.367], [4.504, 9.452, 14.606], [2.648, 8.206, 13.256], [2.303, 4.926, 14.404], [7.617, 6.964, 18.08], [4.19, 3.366, 19.695], [1.227, 6.7, 14.11], [1.498, 9.927, 15.298], [1.467, 9.619, 13.554], [4.931, 1.879, 14.166], [7.662, 2.101, 18.618], [6.199, 2.767, 17.959], [0.839, 2.458, 15.988], [4.205, 0.489, 19.808], [4.326, 1.901, 18.228], [10.601, 8.491, 13.67]]}, "run_times": ["melt and quench of 2 cells with the learned potential PET-MAD, 64 runs (164 atoms): 1,983 to 5,738 s each on 4 vCPUs (AMD EPYC, Intel Xeon).", "r²SCAN relaxation, 128 runs (164 atoms): 97 to 1,461 s each on 16 vCPUs (AMD EPYC, Intel Xeon).", "HSE06 single point, 4 runs (164 atoms): 412 to 609 s each on 16 vCPUs (AMD EPYC)."]}